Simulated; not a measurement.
{"formula": "Sc6ZrSn", "space_group": "P4/mmm", "property": "relaxed structure and formation energy", "method": {"name": "r²SCAN", "program": "dft", "known_error": "On alloys and other crystals with few anions or none in our tests, it missed measured formation enthalpies by 0.05 eV per atom and volumes by 1.5% on average. Its competing phases and elements may have used any of our builds. Put on one zero, their energies agreed within 0.13 meV per atom in nine of ten, but about one magnetic run in fifty ended in another state."}, "notes": ["A learned potential took the relaxation's first steps, and DFT finished it. No distortion of lower symmetry was looked for, except any that an order of spins or orbitals brings, so the crystal may be unstable against one.", "The values with spin–orbit coupling rest on a further run, with no atom moved and the spins started along c. All the others leave it out.", "The hull is built from a list of measured and predicted phases of these elements, in the same method. Most of those were relaxed by a learned potential and then loosely by DFT, which in a few left the potential's cell as it was.", "In our tests the cohesive energies of 22 transition metals missed by 0.4 eV per atom on average, and a compound carries its elements' errors in proportion.", "The states at the Fermi level are averaged over about 0.1 eV.", "A label such as Sc1 counts that element's sites, in the structure's order.", "The formation energy is relative to hcp Sc (ferromagnetic in r²SCAN, unlike the real metal; the moments lower that metal by about 40 meV per Sc atom), ω-Zr (lower in r²SCAN than its usual form) and grey Sn.", "Our list of phases has no other structure of this formula, so none was compared.", "r²SCAN puts grey tin, the reference for Sn, about 0.1 eV per atom too far below white tin, the metal (against the real difference in Mehl et al., arXiv:2010.07168). So a metal's formation energy can be about 0.1 eV too high for each Sn atom, as our fit to measured intermetallics also finds, with a wide scatter. That changes its energy above the hull only where elemental Sn is a competing phase."], "caution": "Some of these results are doubtful; see the notes after them.", "values": {"formation_energy_eV_per_atom": -0.162, "energy_above_hull_meV_per_atom": 95, "cohesive_energy_eV_per_atom": 4.3, "band_gap_eV": 0.0, "states_at_fermi_level_per_eV_per_atom": 0.88, "unenhanced_sommerfeld_coefficient_mJ_per_K2_per_mol_of_atoms": 2.07, "density_g_per_cm3": 4.17, "volume_Å3_per_atom": 23.86, "magnetic_order": "antiferromagnetic", "kind_of_order_is_decided_in_this_method": true, "net_moment_μB_per_formula_unit": 0.0, "formation_energy_with_spin_orbit_eV_per_atom": -0.163, "band_gap_with_spin_orbit_eV": 0.0, "states_at_fermi_level_with_spin_orbit_per_eV_per_atom": 0.88, "dimensions_of_bonding": 3, "is_polar": false, "nearest_neighbours_Å": {"Sc–Zr": 3.18, "Sc–Sc": 3.2, "Sc–Sn": 3.25}, "neighbours": {"Sc1": "8 Sc at 3.21 Å, 2 Zr at 3.27 Å and 2 Sn at 3.27 Å [cuboctahedron]", "Sc2": "2 Zr at 3.18 Å, 8 Sc (2 at 3.20, 4 at 3.21 and 2 at 3.34 Å) and 2 Sn at 3.25 Å [cuboctahedron]", "Zr": "12 Sc (8 at 3.18 and 4 at 3.27 Å) [cuboctahedron]", "Sn": "12 Sc (8 at 3.25 and 4 at 3.27 Å) [cuboctahedron]"}, "lowest_mixture_of_other_formulas": [{"formula": "Sc3Sn", "space_group": "P6_3/mmc", "share_of_atoms": 0.5, "formation_energy_eV_per_atom": -0.509, "structure_is_from": "the Materials Project"}, {"formula": "Sc", "share_of_atoms": 0.359}, {"formula": "ScZr8", "space_group": "P6/mmm", "share_of_atoms": 0.141, "formation_energy_eV_per_atom": -0.02, "structure_is_by_analogy": true}], "energy_above_that_mixture_meV_per_atom": 95}, "structure": {"cell": {"a": 6.537, "c": 4.468}, "sites": [["Sc", "2e", 0, 0.5, 0.5], ["Sc", "4j", 0.2446, 0.2446, 0], ["Zr", "1b", 0, 0, 0.5], ["Sn", "1d", 0.5, 0.5, 0.5]], "relaxed_in": "r²SCAN", "before_relaxation": {"source": "a calculated one from the Alexandria database", "space_group": "P4/mmm", "cell": {"a": 6.475, "c": 4.488}, "sites": [["Sc", "2e", 0, 0.5, 0.5], ["Sc", "4j", 0.2436, 0.2436, 0], ["Zr", "1b", 0, 0, 0.5], ["Sn", "1d", 0.5, 0.5, 0.5]]}}, "notes_on_the_results": {"notes": ["DFT often gives a metal weak moments that the real one lacks, so this one's may not be real.", "In its magnetic order, a distortion strains the crystal by up to 2.5% and shifts atoms by up to 0.03 Å, which is averaged out in the structure that is given."]}, "run_times": {"relaxation_and_ground_state": ["The learned potential PET-MAD, first guess at the structure, which DFT may not use (8 atoms): 20 s on 4 vCPUs (AMD EPYC).", "r²SCAN single point, 21 runs: from 7 s (8 atoms, 160 k-points, light settings) to 2.6 min (16 atoms, 100 k-points, spin-polarised, light settings) on 4 vCPUs, summing to 17 min.", "r²SCAN single point, 8 runs (spin-polarised): from 20 s (16 atoms, 100 k-points, light settings) to 65 s (8 atoms, 512 k-points) on 16 vCPUs (AMD EPYC), summing to 5.0 min.", "r²SCAN relaxation, 2 runs (8 atoms, spin-polarised): 16 s (192 k-points, 5 steps) and 78 s (200 k-points, 7 steps) on 16 vCPUs (AMD EPYC).", "r²SCAN single point with band energies (8 atoms, 512 k-points, bands at 202 k-points, spin-polarised): 55 s on 16 vCPUs (AMD EPYC).", "r²SCAN single point with density of states (8 atoms, 147 k-points, 1,176-point k-mesh for the density of states, spin-polarised): 19 s on 16 vCPUs (AMD EPYC).", "r²SCAN+SOC single point with density of states (8 atoms, 147 k-points, 1,176-point k-mesh for the density of states): 85 s on 16 vCPUs (AMD EPYC).", "Together these used 3.6 vCPU-hours."]}}